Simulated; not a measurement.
{"formula": "TiNb3V", "space_group": "P2_1/m", "property": "relaxed structure and formation energy", "method": {"name": "r²SCAN", "program": "dft", "known_error": "On magnetic metals in our tests, it missed measured formation enthalpies by 0.08 eV per atom and volumes by 2% on average. Its competing phases and elements may have used any of our builds. Put on one zero, their energies agreed within 0.13 meV per atom in nine of ten, but about one magnetic run in fifty ended in another state."}, "notes": ["A learned potential took the relaxation's first steps, and DFT finished it. No distortion of lower symmetry was looked for, except any that an order of spins or orbitals brings, so the crystal may be unstable against one.", "The hull is built from a list of measured and predicted phases of these elements, in the same method. Most of those were relaxed by a learned potential and then loosely by DFT, which in a few left the potential's cell as it was.", "In our tests the cohesive energies of 22 transition metals missed by 0.4 eV per atom on average, and a compound carries its elements' errors in proportion.", "The states at the Fermi level are averaged over about 0.1 eV.", "A label such as Nb1 counts that element's sites, in the structure's order.", "The formation energy is relative to ω-Ti (lower in r²SCAN than its usual form), bcc Nb and bcc V.", "Our list of phases has no other structure of this formula, so none was compared.", "r²SCAN can give a metal moments that are too large, or that the real one lacks, and can choose the wrong order."], "caution": "Some of these results are doubtful; see the notes after them.", "structure": {"cell": {"a": 2.822, "b": 4.501, "c": 13.476, "beta": 92.39}, "sites": [["Ti", "2e", 0.2446, 0.25, 0.2561], ["Nb", "2e", 0.4183, 0.25, 0.8425], ["Nb", "2e", 0.6533, 0.25, 0.4497], ["Nb", "2e", 0.8455, 0.25, 0.0524], ["V", "2e", 0.0697, 0.25, 0.6479]], "relaxed_in": "r²SCAN", "before_relaxation": {"source": "a calculated one from the Alexandria database", "space_group": "P2_1/m", "cell": {"a": 2.829, "b": 4.524, "c": 13.387, "beta": 92.89}, "sites": [["Ti", "2e", 0.2377, 0.25, 0.2585], ["Nb", "2e", 0.4213, 0.25, 0.8399], ["Nb", "2e", 0.6568, 0.25, 0.4492], ["Nb", "2e", 0.8469, 0.25, 0.0518], ["V", "2e", 0.0802, 0.25, 0.6474]]}}, "values": {"formation_energy_eV_per_atom": 0.029, "energy_above_hull_meV_per_atom": 48, "cohesive_energy_eV_per_atom": 5.7, "band_gap_eV": 0.0, "states_at_fermi_level_per_eV_per_atom": 1.1, "unenhanced_sommerfeld_coefficient_mJ_per_K2_per_mol_of_atoms": 2.58, "density_g_per_cm3": 7.33, "volume_Å3_per_atom": 17.1, "magnetic_order": "antiferromagnetic", "kind_of_order_is_decided_in_this_method": true, "net_moment_μB_per_formula_unit": 0.0, "dimensions_of_bonding": 3, "is_polar": false, "nearest_neighbours_Å": {"Nb–V": 2.74, "Ti–V": 2.76, "Nb–Nb": 2.78}, "neighbours": {"Ti": "4 V (2 at 2.76 and 2 at 3.21 Å), 8 Nb at 2.80 to 3.29 Å and 2 Ti at 2.82 Å", "Nb1": "2 V at 2.76 and 3.26 Å, 8 Nb at 2.78 to 3.34 Å and 4 Ti (2 at 2.80 and 2 at 3.18 Å)", "Nb2": "6 V at 2.74 to 3.28 Å, 6 Nb (2 at 2.78, 2 at 2.82 and 2 at 3.24 Å) and 2 Ti at 2.81 and 3.16 Å", "Nb3": "12 Nb at 2.78 to 3.34 Å and 2 Ti at 2.92 and 3.29 Å", "V": "8 Nb at 2.74 to 3.28 Å, 4 Ti (2 at 2.76 and 2 at 3.21 Å) and 2 V at 2.82 Å"}, "lowest_mixture_of_other_formulas": [{"formula": "Nb", "share_of_atoms": 0.5}, {"formula": "NbV2", "space_group": "P6_3/mmc", "share_of_atoms": 0.3, "formation_energy_eV_per_atom": -0.063, "structure_is_by_analogy": true}, {"formula": "Ti", "share_of_atoms": 0.2}], "energy_above_that_mixture_meV_per_atom": 48}, "notes_on_the_results": {"notes": ["Against the structure on which the magnetic orders were first compared, the lowest one's relaxation strains the crystal by up to 1.2% and shifts atoms by up to 0.04 Å."]}, "run_times": {"relaxation_and_ground_state": ["The learned potential PET-OMat, first guess at the structure, which DFT may not use (10 atoms): 8 s on 4 vCPUs (AMD EPYC).", "r²SCAN single point (10 atoms, 56 k-points, spin-polarised): 18 s on 4 vCPUs (AMD EPYC).", "r²SCAN relaxation, 6 runs (spin-polarised): from 20 s (10 atoms, 224 k-points, 7 steps) to 57 s (20 atoms, 120 k-points, 6 steps) on 16 vCPUs, summing to 4.1 min.", "r²SCAN single point (10 atoms, 192 k-points, light settings): 8 s on 4 vCPUs (AMD EPYC).", "r²SCAN single point, 25 runs (spin-polarised): from 10 s (10 atoms, 192 k-points, light settings) to 53 s (20 atoms, 96 k-points, light settings) on 16 vCPUs, summing to 12 min.", "r²SCAN single point with band energies (20 atoms, 280 k-points, bands at 195 k-points, spin-polarised): 46 s on 16 vCPUs (AMD EPYC).", "Together these used 4.5 vCPU-hours."]}}